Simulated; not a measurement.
{"formula": "TaCo2", "space_group": "Fd-3m", "property": "core-level shift in X-ray photoemission", "of": {"line": "Co 2p", "reference": "CoTe₂, in space group 164"}, "method": {"name": "r²SCAN without spin–orbit coupling, with a core electron lifted to the Fermi level on one atom in a supercell of 48 atoms, and the valence electrons relaxed (ΔSCF). Our own script subtracts the reference crystal's result", "program": "VASP 6.6.1", "known_error": "Our only tests on magnets were ten lines of Fe, Co, Ni, NiO, Co₃Sn₂S₂, CuBi₂O₄ and VN (to which r²SCAN gives moments), of which divalent Cu's lay 1.5 eV below the measured one, and the others from 0.7 below to 0.4 above, while in ionic oxides without moments most lines were about 1 eV too high."}, "notes": ["A positive shift is a higher binding energy than the reference's. The initial-state part is from the level's depth in the ground state, and the screening part is positive where the hole is screened less well than in the reference. Satellites, vibrations and surfaces are left out.", "The level's depth is from the crystal's own cell, and the screening part from two runs of the supercell with the same settings, with the hole and without. There the hole's atom is a species of its own, and the others may have softer PAW files.", "The reference was calculated at its structure as relaxed in r²SCAN+rVV10.", "The remaining notes are on the crystal's structure and ground state.", "A real form can lie above another if it is made at high pressure or temperature. DFT can also misrank two forms, as r²SCAN puts rutile above anatase, and hcp Co above bcc.", "r²SCAN puts the magnetic metals Cr, Fe and Co too low in energy beside many of their compounds, so one that has been made can seem unstable, most of all where that element is among its competing phases.", "r²SCAN can give a metal moments that are too large, or that the real one lacks, and can choose the wrong order."], "caution": "Some of these results are doubtful; see the notes after them.", "values": {"binding_energy_from_the_fermi_level_eV": 778.6, "binding_energy_shift_eV": 0.54, "initial_state_part_eV": 0.94, "screening_part_eV": -0.4, "counted_from": "the Fermi level", "reference_counted_from": "the Fermi level"}, "structure": {"origin_choice": 2, "cell": {"a": 6.754}, "sites": [["Ta", "8a", 0.125, 0.125, 0.125], ["Co", "16d", 0.5, 0.5, 0.5]], "relaxed_in": "r²SCAN", "starting_structure": "a measured one from the Crystallography Open Database"}, "ground_state": {"method": "r²SCAN", "program": "our DFT code", "energy_above_hull_meV_per_atom": 34, "magnetic_order": "ferromagnetic"}, "notes_on_the_results": {"notes": ["The spins were started in the crystal's ferromagnetic order. The reference, CoTe₂, is calculated with no moments allowed, so any shift includes what the moments themselves do. The calculated moment on Co, if it is real, would split the line into a multiplet. That is left out, since the level is averaged over both spins, so a spectrum's tallest peak may lie elsewhere. The hole changes its atom's valence moment from 1.5 to 0.2 μB. A real line then has satellites, and this is the energy of its best screened part.", "The remaining notes are on the crystal's structure and ground state.", "Another structure of this formula, one built by analogy in space group I4/mmm, lies 12 meV per atom below the crystal."]}, "run_times": {"this_property": ["VASP, r²SCAN ground state with its core levels, 2 runs: 1.9 min (3 atoms, 3,600 k-points) and 10 min (6 atoms, 11×11×11 k-mesh, spin-polarised) on 16 vCPUs (AMD EPYC).", "VASP, r²SCAN ΔSCF core-level binding energy from a ground state and a core-hole run, 2 runs: 18 min (54 atoms, 25 k-points) and 2.4 h (48 atoms, 4×4×4 k-mesh, spin-polarised) on 16 vCPUs.", "Together these used 47 vCPU-hours.", "Its runs, timed or not, include those on its reference."]}}